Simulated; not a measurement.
{"formula": "LaTe3", "space_group": "Cmcm", "property": "orbital make-up of the electronic states", "method": {"name": "r²SCAN+rVV10, with Löwdin's projections of the states", "program": "our DFT code", "known_error": "In our tests on 61 crystals, our DFT code and VASP agreed within 0.05 eV on a centre and 1 point on a share nine times in ten, but another choice of orbitals often changes a share by 10 to 60% of itself, and typically moves a centre by 0.1 eV, or by 0.3 for an early metal's d and 0.7 for a metal's p."}, "notes": ["Our DFT code projects the states on free atoms' orbitals, made orthogonal by Löwdin's method, and our own script averages over energy, so counts and shares are approximate.", "A shell's centre is the mean energy of the middle 80% of its filled states, over all its element's atoms, and its marks are the means around their 10% and 90% points. Its count includes its share of the bonds, so a formally empty shell has one too.", "Energies are from the Fermi level, and states are counted down to −12 eV, or −17 for La 5d, Te 5s and Te 5p. A shell may have gaps between its marks, so its centre is a mean and needn't be a level. Weight in a distant band can pull a mark far out, and the centre too.", "Densities of states are of both spins, and are converged to about 5%, except beside narrow peaks and in dips. Those at the Fermi level are averaged over about 0.1 eV, so beside a steep edge they take in its tail.", "The rest of the states lies in shells that aren't named, such as most elements' outer s, or in no orbital, as between the atoms. Most metals' empty p shells aren't projected on, so their neighbours' counts and shares take in part of that weight.", "The d shell of La is wide enough to take in part of the neighbours' states, so its weight in the filled states and at the Fermi level can be too high.", "The f shell of La is empty in the free atom, so its count is mixed in from other states, and its weight in the filled states and at the Fermi level depends much on the projection.", "These states are calculated without spin–orbit coupling, which would split Te 5p."], "values": {"filled_shells": {"La 5d": {"electrons_per_atom": 2.0, "centre_eV": null, "lower_mark_eV": null, "upper_mark_eV": -1.0}, "La 4f": {"electrons_per_atom": 0.2, "centre_eV": -1.41, "lower_mark_eV": -4.4, "upper_mark_eV": -0.4}, "Te 5s": {"electrons_per_atom": 1.8, "centre_eV": -10.87, "lower_mark_eV": -12.6, "upper_mark_eV": -7.8}, "Te 5p": {"electrons_per_atom": 4.2, "centre_eV": -2.48, "lower_mark_eV": -5.2, "upper_mark_eV": -0.8}}, "states_at_the_fermi_level_per_eV_per_atom": 0.2, "mean_states_per_eV_per_atom_in_ranges_from_the_fermi_level": {"−1.5 to 0 eV": 0.72, "−0.3 to 0 eV": 0.25, "0 to 0.3 eV": 0.2, "0 to 1.5 eV": 0.2}, "shares_at_the_fermi_level_percent": {"Te 5p": 85, "Te 5s": 6, "La 5d": 3, "La 4f": 3, "the rest": 3}, "states_at_the_fermi_level_per_eV_per_atom_of_its_element": {"La 5d": 0.026, "La 4f": 0.024, "Te 5s": 0.015, "Te 5p": 0.22}}, "structure": {"cell": {"a": 4.431, "b": 26.628, "c": 4.384}, "sites": [["La", "4c", 0, 0.1693, 0.25], ["Te", "4c", 0, 0.2956, 0.25], ["Te", "4c", 0, 0.5709, 0.25], ["Te", "4c", 0, 0.9295, 0.25]], "relaxed_in": "r²SCAN+rVV10", "starting_structure": "a calculated one from the Materials Project"}, "ground_state": {"method": "r²SCAN+rVV10", "program": "our DFT code", "energy_above_hull_meV_per_atom": 0, "magnetic_order": "none"}, "notes_on_the_results": {"notes": ["Part of La 5d lies far down, among the s bands, which pull its lower mark down to −9.5 eV, and can pull its centre too, which comes out at −2.81 eV, so neither is given as a value.", "Within 1.5 eV of the Fermi level the density of states, per eV and atom and averaged over about 0.1 eV, is highest (1.33) at −1.35 eV. It stays above half of that from −2.88 to −0.83 eV. Within 1.5 eV of the Fermi level it is lowest (0.19) at +0.60 eV."]}, "run_times": {"this_property": ["Our DFT code, r²SCAN+rVV10 single point with density of states (8 atoms, 8×8×8 k-mesh, 15×15×15 k-mesh for the density of states): 83 s on 16 vCPUs (Intel Xeon)."]}}